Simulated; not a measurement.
{"what": "Decomposition of AlF3 in the gas", "formula": "AlF3", "about": "The first step by which one uncharged molecule falls into two, in the gas, which competes with atomic layer deposition. Routes of several steps, chains of radicals, reactions between molecules and those on surfaces weren't searched, and any of them can be far faster. The molecule is a precursor, a co-reactant or a possible by-product of a cycle that deposits a conductor, and may never have been made. Formulas show which atoms are joined, and no multiple bonds.", "method": {"program": "The DFT code, in Gaussian basis sets, with all electrons and scalar relativity (X2C), but for the values that are marked as in plane waves.", "search": "The learned potential OrbMol-v2 searched each species' shapes, conformers and spins. It also ranked the breaking of every bond outside a ring, and the usual eliminations, in which an atom or group moves through a ring of up to six to another that then leaves. It sought the saddles of up to six with low products. DFT followed the loss of each ligand from a metal, and what the potential found likeliest of the rest. Retro-ene steps, those that break two bonds of a ring, and most within one alkyl group weren't searched.", "structures": "The lowest few forms of each low spin, and the saddles, were relaxed in PBE0-D3(BJ), which also gave the harmonic vibrations. That used x2c-TZVPPall on C and H, and the energies' basis on other atoms.", "energies": "Single points on those structures, each with a search for lower electronic states, in x2c-TZVPPall (quadruple zeta from K on) with added diffuse functions, and with no counterpoise correction. Open shells are unrestricted, and so is a singlet where that lowers it. Each species has the spin that is lowest in ωB97M-V, which is the main method, and a saddle has the molecule's. ωB97M(2) is a double hybrid, which can fail badly for a partly filled d shell.", "CCSD(T)": "On restricted Hartree–Fock orbitals, in x2c-TZVPPall, plus MP2's change on going to x2c-QZVPPall with added diffuse functions. Hf to Hg instead have cc-pwCVTZ-PP and cc-pwCVQZ-PP, with core potentials. The valence is correlated, with any shells just under it. It isn't extrapolated to a complete basis.", "plane_waves": "Four functionals that are used on metals' surfaces are shown for comparison, and enter no rate. They are PAW single points on the same structures and spins, with 10 Å or more between periodic images, and cutoffs centred on 510 or 570 eV. RPBE has no dispersion, and optB88-vdW is close kin to rev-vdW-DF2, so their agreement shows little.", "thermal_terms": "An ideal gas of rigid rotors with unscaled harmonic vibrations, in one conformer. The entropy of modes under about 100 cm⁻¹ is damped by Grimme's formula. All the methods share these terms, and the spin–orbit shift.", "charges_and_bond_orders": "Intrinsic charges come from the DFT code's own form of intrinsic atomic orbitals, and bond orders are Wiberg–Mayer indices in similar orbitals.", "rates": "A channel with a saddle has transition-state theory's rate, with no tunnelling. One without is a rough ceiling, as no path was calculated: the equilibrium constant, times the rate at which its products would rejoin at every collision of hard spheres 5 Å across. That ceiling and kT/h cap every channel. A barrier to rejoining, a change of spin or the need to line up can make the real rate lower by powers of ten. Each is then slowed to 100 Pa of N2 by Lindemann and Hinshelwood's formula, with strong collisions and harmonic states. They're forward rates alone, and an error of 10 kJ/mol changes one 8-fold at 300 °C. The shared entropies' error can be tenfold too, and isn't in the spread."}, "check_against_measurements": "On 36 measured main-group bond enthalpies (nearly all to H, halogens or alkyls, and none of them to Ga or In), ωB97M-V is off by a mean of 10 kJ/mol (3.1%), and passes the marks that were set beforehand. Those had too few cases like this molecule's fastest channel to check it. Against 5 measured rates of silanes' and aluminium alkyls' eliminations at high pressure, the rates were off by a mean factor of 18.1 in ωB97M-V, 19.8 in PBE0-D3(BJ) and 86.0 in r²SCAN-D4. As free-energy barriers, in ωB97M-V, 8 differences between them of over 0.2 eV (0.68 on average) were 29% off, and 100% had the right sign. So ωB97M-V missed our pass mark (tenfold, with differences under 50% off and 85% right in sign). No transition metal's rate was checked, nor the slowing at low pressure.", "searched": {"starts_of_the_molecule": 20, "channels_ranked_by_the_learned_potential": 2, "saddles_sought": 0, "saddles_that_it_found": 0}, "channels": [{"reaction": "AlF3 → AlF2 + F", "how": "a ligand leaves the metal", "products_less_the_molecule": {"enthalpy_at_298_K_kJ_per_mol": {"ωB97M-V": 644.4, "PBE0-D3(BJ)": 616.8, "r²SCAN-D4": 629.1, "ωB97M(2)": 632.5, "CCSD(T)": 647.5}, "agreement": "They agree on its sign, and span 31 kJ/mol, or 5% of ωB97M-V's.", "the_same_in_plane_waves": {"rev-vdW-DF2": 640.5, "r²SCAN+rVV10": 634.1, "optB88-vdW": 638.0, "RPBE": 606.4}, "spin–orbit_shift_within_those_kJ_per_mol (only degenerate radicals' and atoms' first-order lowering)": -1.7, "PBE0-D3(BJ)_entropy_at_298_K_and_1_bar_J_per_mol_K": 147}, "ceiling_on_the_forward_rate_at_300_°C": {"log10_per_s_in_100_Pa_of_N2": {"ωB97M-V": -44.4, "PBE0-D3(BJ)": -42.0, "r²SCAN-D4": -43.1, "ωB97M(2)": -43.4, "CCSD(T)": -44.7}, "in_ωB97M-V": {"at_high_pressure": {"log10_per_s": -41.1, "Arrhenius_energy_kJ_per_mol": 643, "log10_of_the_prefactor_per_s": 17.5}, "log10_of_the_share_of_10_Pa_of_this_reactant_that_this_step_alone_would_split_at_equilibrium": -23.5}}}], "these_channels_together": {"conditions": "10 Pa of the vapour in 100 Pa of N2. In ωB97M-V at 300 °C the fastest is AlF3 → AlF2 + F, which has only a ceiling. It's for single molecules, with no oligomer counted.", "fastest_of_them_at_300_°C": "the same in every method", "log10_of_the_ceiling_on_the_forward_rate_per_s": {"100 °C": {"ωB97M-V": -75.3, "PBE0-D3(BJ)": -71.5, "r²SCAN-D4": -73.2, "ωB97M(2)": -73.7, "CCSD(T)": -75.7}, "200 °C": {"ωB97M-V": -56.6, "PBE0-D3(BJ)": -53.6, "r²SCAN-D4": -54.9, "ωB97M(2)": -55.3, "CCSD(T)": -56.9}, "300 °C": {"ωB97M-V": -44.4, "PBE0-D3(BJ)": -42.0, "r²SCAN-D4": -43.1, "ωB97M(2)": -43.4, "CCSD(T)": -44.7}, "400 °C": {"ωB97M-V": -35.9, "PBE0-D3(BJ)": -33.9, "r²SCAN-D4": -34.8, "ωB97M(2)": -35.0, "CCSD(T)": -36.2}}, "spread_across_methods_in_powers_of_ten": {"100 °C": 4.2, "200 °C": 3.3, "300 °C": 2.7, "400 °C": 2.3}, "°C_at_which_the_ceiling_on_the_forward_rate_reaches_0.01_per_s": {"ωB97M-V": "over 800", "PBE0-D3(BJ)": "over 800", "r²SCAN-D4": "over 800", "ωB97M(2)": "over 800", "CCSD(T)": "over 800"}, "°C_at_which_AlF3 → AlF2 + F_alone_would_split_1%_of_10_Pa_of_its_reactant_at_equilibrium": {"ωB97M-V": "over 800", "PBE0-D3(BJ)": "over 800", "r²SCAN-D4": "over 800", "ωB97M(2)": "over 800", "CCSD(T)": "over 800"}}, "species": [{"species": "AlF3", "spin_in_ωB97M-V": "singlet", "in_PBE0-D3(BJ)": {"ligands": [{"ligand": "F", "count": 3, "distances_Å": {"Al–F": [1.628]}, "summed_bond_order": 0.67, "intrinsic_charge_e": -0.6}], "centre's_charge_e": {"intrinsic": 1.81, "Bader": 2.57}, "dipole_moment_D": 0.0, "highest_filled_level_eV": -11.77, "orbital_gap_eV": 10.08, "zero_point_energy_kJ_per_mol": 20.3, "entropy_at_298_K_J_per_mol_K": 278, "atoms_Å": "Al 0.000 0.000 0.000; F 0.057 1.188 1.112; F 0.402 -1.522 0.415; F -0.460 0.333 -1.526"}}, {"species": "AlF2", "spin_in_ωB97M-V": "doublet", "in_PBE0-D3(BJ)": {"ligands": [{"ligand": "F", "count": 2, "distances_Å": {"Al–F": [1.647]}, "summed_bond_order": 0.69, "intrinsic_charge_e": -0.61}], "centre's_charge_e": {"intrinsic": 1.21, "Bader": 1.78}, "atoms_Å": "Al 0.000 0.000 0.000; F 0.100 1.184 1.140; F -0.220 0.400 -1.582"}}, {"species": "F", "spin_in_ωB97M-V": "doublet"}], "relaxed_again_in_plane_waves": {"method": "From the same search, relaxed in rev-vdW-DF2 with the spin held, and with vibrations by finite differences. Its entropy is harmonic, at 1 bar, with softer modes raised to 50 cm⁻¹.", "species": [{"species": "AlF3", "in_rev-vdW-DF2": {"spin": "singlet", "entropy_at_298_K_J_per_mol_K": 279, "wavenumbers_cm⁻¹_(imaginary_as_negative)": "239 239 281 669 927 927"}}]}, "run_times": ["search over shapes, conformers and spins, with the learned potential OrbMol-v2, 2 runs (3 to 4 atoms): 11 to 24 s each on 4 vCPUs (AMD EPYC, Intel Xeon).", "rev-vdW-DF2 relaxations and vibrations in plane waves, in the DFT code (4 atoms): 286 s on 8 vCPUs (AMD EPYC).", "single points in four functionals in plane waves, in the DFT code, 4 runs (1 to 4 atoms): 47 to 71 s each on 8 vCPUs (AMD EPYC).", "PBE0-D3(BJ) relaxations and vibrations, in the DFT code, 3 runs (1 to 4 atoms): 5 to 42 s each on 4 vCPUs (AMD EPYC).", "single points in four functionals, with PBE0's charges and bond orders, in the DFT code, 3 runs (1 to 4 atoms): 7 to 15 s each on 4 vCPUs (AMD EPYC).", "survey of the ways to fall apart, with the learned potential OrbMol-v2 (4 atoms): 22 s on 4 vCPUs (Intel Xeon).", "CCSD(T) in a triple-zeta basis, and MP2 in a quadruple-zeta one, in the DFT code, 3 runs (1 to 4 atoms): 4 to 13 s each on 4 vCPUs (AMD EPYC)."]}